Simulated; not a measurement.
{"formula": "Pt2S3", "space_group": "R-3m", "property": "band gap", "method": {"name": "HSE06, without phonons or spin–orbit coupling, but for the values that name the coupling", "program": "dft", "known_error": "In our tests HSE06 closed several narrow gaps, of up to 0.3 eV, and an optical one of 0.75 eV. A zero can also be false where the real crystal has a lower symmetry."}, "notes": ["The calculation keeps the crystal's symmetry, so it could miss a gap that needs orbitals or charges to order, or atoms to pair."], "values": {"band_gap_eV": 0.0, "band_gap_with_spin_orbit_eV": 0.0}, "structure": {"cell": {"a": 3.574, "c": 48.754}, "sites": [["Pt", "6c", 0, 0, 0.0514], ["Pt", "6c", 0, 0, 0.149], ["S", "6c", 0, 0, 0.2569], ["S", "6c", 0, 0, 0.3599], ["S", "6c", 0, 0, 0.4611]], "relaxed_in": "r²SCAN+rVV10", "starting_structure": "a guess, made by putting other elements into another crystal's structure, and relaxing or resizing it with learned potentials"}, "ground_state": {"method": "r²SCAN+rVV10", "program": "dft", "energy_above_hull_meV_per_atom": 77, "band_gap_eV": 0.0, "band_gap_with_spin_orbit_eV": 0.0, "magnetic_order": "none"}, "notes_on_the_results": {"notes": ["When HSE06 is made self-consistent with spin–orbit coupling, there is still no gap.", "The remaining notes are on the crystal's structure and ground state.", "The crystal's relaxation began in space group C2/m with 10 atoms in the primitive cell, and ended within 0.03 Å of the higher symmetry of space group R-3m."]}, "run_times": {"this_property": ["HSE06 single point with band energies (10 atoms, 128 k-points, bands at 7 k-points): 2.0 min on 16 vCPUs (AMD EPYC).", "HSE06 single point (10 atoms, 128 k-points): 57 s on 16 vCPUs (AMD EPYC).", "r²SCAN+SOC single point with band energies (10 atoms, 162 k-points, with a search for the band edges over many further k-points): 19 s on 16 vCPUs (AMD EPYC).", "HSE06+SOC single point with band energies (10 atoms, 128 k-points, bands at 3 k-points): 7.8 min on 32 vCPUs (AMD EPYC).", "r²SCAN single point (10 atoms, 64 k-points): 7 s on 4 vCPUs (AMD EPYC).", "r²SCAN single point (10 atoms, 576 k-points): 10 s on 16 vCPUs (AMD EPYC).", "r²SCAN single point with band energies (10 atoms, 288 k-points, bands at 327 k-points): 15 s on 16 vCPUs (AMD EPYC).", "Together these used 5.1 vCPU-hours."]}}